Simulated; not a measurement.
{"formula": "BaY2Si3O10", "space_group": "P2_1/m", "property": "large polarons", "method": {"name": "r²SCAN, by Fröhlich's model and Feynman's solution of it, from the band masses, the Born charges and the vibrations at Γ", "program": "dft", "known_error": "In our tests on six simple semiconductors and halides, the electrons' coupling lay within 20% of the value that follows from measurements in five (listed by Devreese, arXiv:cond-mat/0004497) and was half of it in CuCl (whose measured phonon we took from memory), and holes, edges of d or f bands and compounds of Pb, Bi or Po weren't tested."}, "notes": ["Masses are in electron masses, at the polar phonons' energy from each band edge, and α is the Fröhlich coupling. The model leaves out short-range forces, which can trap a carrier whatever its α.", "Here k is in the reciprocal vectors of the cell that is given.", "The remaining notes are on the crystal's structure and ground state.", "The gap in r²SCAN is typically 20 to 30% too narrow, by our tests."], "caution": "Some of these results are doubtful; see the notes after them.", "structure": {"cell": {"a": 5.414, "b": 12.2, "c": 6.867, "beta": 106.5}, "sites": [["Ba", "2e", 0.2381, 0.25, 0.4827], ["Y", "4f", 0.1581, 0.599, 0.1842], ["Si", "2e", 0.418, 0.25, 0.0119], ["Si", "4f", 0.3045, 0.5615, 0.7135], ["O", "2e", 0.1249, 0.25, 0.8656], ["O", "2e", 0.6281, 0.25, 0.8858], ["O", "4f", 0.1032, 0.5506, 0.8514], ["O", "4f", 0.1637, 0.6229, 0.5033], ["O", "4f", 0.4326, 0.0547, 0.6903], ["O", "4f", 0.4523, 0.1428, 0.1613]], "relaxed_in": "r²SCAN", "starting_structure": "a measured one from the Crystallography Open Database"}, "values": {"electron_frohlich_coupling": 2.65, "electron_polaron_binding_meV": 153, "electron_polaron_mass_m_e": 0.81, "hole_frohlich_coupling": null, "hole_polaron_binding_meV": null, "hole_polaron_mass_m_e": null, "mean_longitudinal_polar_phonon_meV": 56}, "ground_state": {"method": "r²SCAN", "program": "dft", "energy_above_hull_meV_per_atom": 0, "magnetic_order": "none"}, "notes_on_the_results": {"notes": ["ε∞ is 3.05 and ε₀ is 10.0, and 1/ε∞ − 1/ε₀, as a mean over directions, is 0.228. The longitudinal polar modes that screen most lie between 15 and 133 meV. One mean stands for them only roughly.", "Electrons, at Γ: the conductivity mass is 0.48, and α uses ⟨√m⟩² = 0.48. Summed over the polar modes, α is 2.65, and with a mean phonon of 56 meV the length √(ħ/2mω) is 12.0 Å. The polaron is bound by 153 meV, and its mass is 0.81.", "Holes, at the zone-boundary point k = (0, 0, 0.5): the conductivity mass is 4.7, and α uses ⟨√m⟩² = 6.2. Summed over the polar modes, α is 9.48, and with a mean phonon of 56 meV the length √(ħ/2mω) is 3.3 Å. The polaron is bound by 697 meV, and its mass is 690. With the band's anisotropy, the coupling is taken to add to the polaron's mass as α = 10.54 would in a round band. By direction and band, the masses run from about 3.5 to 19 or more, so one mass stands for them only roughly. The polaron's binding and mass are unsure, since so strongly coupled a carrier may well trap itself and hop, which a large polaron's model doesn't describe. None of these numbers for the holes counts as a value, since in r²SCAN another valley at Γ, or a flat stretch of the band, lies within 0.05 eV of their edge, and the model leaves that out."]}, "run_times": {"this_property": ["r²SCAN DFPT Γ-point phonons, permittivity and Born charges with their ground state (32 atoms, 24 k-points, further k-points of its own for the field's response): 87 s on 16 vCPUs (AMD EPYC).", "r²SCAN single point with band energies, 4 runs (32 atoms, 24 k-points): from 8 s (bands at 15 k-points) to 24 s (bands at 105 k-points) on 16 vCPUs (AMD EPYC), summing to 63 s.", "Together these used 40 vCPU-minutes."]}}